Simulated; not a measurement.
{"formula": "AgZn4Ga4", "space_group": "I4/mmm", "property": "plasma frequency and Fermi velocity", "method": {"name": "r²SCAN", "program": "The DFT code and BoltzTraP2 26.3.1", "known_error": "In our tests on 28 metals, its plasma frequencies missed the measured ones by 13% in the median and were mostly too high, most of all in the magnets Fe and FeSn, at 1.7 and 2.6 times the measured."}, "notes": ["BoltzTraP2 interpolated the bands from 2418 irreducible k-points. The sums over the Fermi surface are at 300 K, without spin–orbit coupling. The plasma frequency is Drude's, unscreened. All electrons are taken to have one mean free path λ, which isn't calculated. Correlations that make electrons heavier are left out."], "structure": {"cell": {"a": 8.515, "c": 3.98}, "sites": [["Ag", "2a", 0, 0, 0], ["Zn", "8h", 0.334, 0.334, 0], ["Ga", "8i", 0.3275, 0, 0]], "relaxed_in": "r²SCAN", "starting_structure": "a calculated one from the Alexandria database"}, "values": {"plasma_frequency_eV": 9.6, "rms_fermi_velocity_1e5_m_per_s": 13.5, "resistivity_times_mean_free_path_1e-16_ohm_m2": 7.8, "lowest_plasma_frequency_eV": 9.18, "highest_plasma_frequency_eV": 10.39, "resistivity_times_mean_free_path_along_best_axis_1e-16_ohm_m2": 6.56, "resistivity_times_mean_free_path_along_worst_axis_1e-16_ohm_m2": 8.61}, "ground_state": {"method": "r²SCAN", "program": "dft", "energy_above_hull_meV_per_atom": 117, "magnetic_order": "none"}, "notes_on_the_results": {"notes": ["The plasma frequency is 9.18 eV in the ab plane and 10.39 along c, with a root mean square of 9.60. On their own k-mesh, these sums have 0.31 states per eV and atom at the Fermi level.", "The resistivity times λ is 8.61 × 10⁻¹⁶ Ω m² in the ab plane and 6.56 along c, with a harmonic mean of 7.80."]}, "run_times": {"this_property": ["r²SCAN single point with band energies (9 atoms, 320 k-points, bands at 78 k-points): 14 s on 4 vCPUs (AMD EPYC).", "r²SCAN single point with band energies, 9 runs (9 atoms, 320 k-points): from 8 s (bands at 150 k-points) to 23 s (bands at 1,209 k-points) on 16 vCPUs (AMD EPYC), summing to 2.3 min.", "BoltzTraP2, band interpolation and Boltzmann transport, 5 runs (9 atoms, 8 bands): from 11 s (78 irreducible k-points) to 48 s (2,418 irreducible k-points) on 4 vCPUs (AMD EPYC), summing to 1.8 min.", "Together these used 45 vCPU-minutes."]}}